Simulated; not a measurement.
{"formula": "Tl2PdI2Br4", "space_group": "C2/m", "property": "band gap", "method": {"name": "HSE06, without phonons or spin–orbit coupling, but for the values that name the coupling", "program": "dft", "known_error": "In our tests on nine compounds of Pd, Pt or Ir without moments, none an oxide, fluoride or chloride, HSE06 missed the measured gap by 0.3 eV on average, either way."}, "notes": ["The change that spin–orbit coupling makes to the gap is from HSE06 made self-consistent with it.", "In our tests on five halides of Tl or Pb, HSE06's gap with the coupling was 0.4 to 1.0 eV narrower than the measured one.", "Coordinates of k are in the reciprocal axes of the conventional cell."], "values": {"band_gap_eV": 0.72, "gap_type": "indirect", "valence_top_at": "Γ", "conduction_bottom_at": "zone-boundary point k = (1, 0, 0)", "least_direct_gap_eV": 1.22, "least_direct_gap_at": "zone-boundary point k = (0.5, 0.5, −0.5)", "band_gap_with_spin_orbit_eV": 0.53, "least_direct_gap_with_spin_orbit_eV": 0.98}, "structure": {"cell": {"a": 11.814, "b": 7.35, "c": 8.264, "beta": 128.81}, "sites": [["Tl", "4i", 0.2508, 0, 0.7344], ["Pd", "2a", 0, 0, 0], ["I", "4i", 0.2843, 0, 0.3332], ["Br", "8j", 0.0422, 0.2393, 0.8297]], "relaxed_in": "r²SCAN+rVV10", "starting_structure": "a calculated one from the Alexandria database"}, "ground_state": {"method": "r²SCAN+rVV10", "program": "dft", "energy_above_hull_meV_per_atom": 9, "band_gap_eV": 0.39, "band_gap_with_spin_orbit_eV": 0.27, "magnetic_order": "none"}, "notes_on_the_results": {"notes": ["The coupling changes the ground state's gap by at most a third, and on average narrows its direct gaps by under a third of the least one, so the bands are taken not to be inverted by it."]}, "run_times": {"this_property": ["HSE06 single point with band energies, 3 runs (9 atoms): from 12 s (16 k-points, bands at 4 k-points) to 29 s (60 k-points, bands at 5 k-points) on 16 vCPUs (Intel Xeon), summing to 65 s.", "HSE06 single point, 3 runs (9 atoms): from 11 s (16 k-points) to 25 s (45 k-points) on 16 vCPUs (Intel Xeon), summing to 56 s.", "HSE06+SOC single point with band energies, 2 runs (9 atoms, 45 k-points): 66 s (bands at 2 k-points) and 77 s (bands at 7 k-points) on 32 vCPUs (AMD EPYC).", "Together these used 1.8 vCPU-hours."]}}